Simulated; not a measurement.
{"formula": "CuZn3InS5", "space_group": "P1", "property": "surface energy and band edges", "of": {"face": "(0 1 0)", "terminations": ["CuS, with InS at 0.41 Å beneath it as cut", "CuS, with ZnS at 0.51 Å beneath it as cut"]}, "method": {"name": "r²SCAN on a slab", "program": "dft"}, "notes": ["The cut breaks 4.7 Zn–S (2.33 to 2.35 Å), 3.1 Cu–S (2.30 to 2.31 Å) and 1.6 In–S (2.46 Å) bonds per nm², for the two new faces together.", "The slab's two sides differ, so its energy and stress are their means, and any pair of numbers is in the order of the terminations.", "The slab is bare and stoichiometric. A learned potential (PET-OMat) chose its cut.", "The remaining notes are on the crystal's structure and ground state.", "r²SCAN puts Cu's and Ag's filled d levels too high, so such a compound's gap is typically 0.6 to 1.1 eV too narrow, and can close."], "caution": "Some of these results are doubtful; see the notes after them.", "values": {"mean_surface_energy_J_per_m2": null, "ionisation_energy_eV": null, "electron_affinity_eV": null}, "structure": {"cell": {"a": 6.321, "b": 6.658, "c": 10.172, "alpha": 109.11, "beta": 90.02, "gamma": 89.97}, "sites": [["Cu", "1a", 0, 0, 0], ["Cu", "1a", 0.4993, 0.8712, 0.3973], ["Zn", "1a", 0.0033, 0.2028, 0.4015], ["Zn", "1a", 0.4972, 0.265, 0.2067], ["Zn", "1a", 0.496, 0.4629, 0.5892], ["Zn", "1a", 0.4987, 0.6697, 0.0017], ["Zn", "1a", 0.9903, 0.4022, 0.7944], ["Zn", "1a", 0.9972, 0.7995, 0.598], ["In", "1a", 0.499, 0.0616, 0.7994], ["In", "1a", 0.9978, 0.5984, 0.1997], ["S", "1a", 0.3627, 0.9988, 0.0099], ["S", "1a", 0.3657, 0.4143, 0.7971], ["S", "1a", 0.3674, 0.7907, 0.5868], ["S", "1a", 0.3694, 0.1957, 0.3999], ["S", "1a", 0.3907, 0.6001, 0.2006], ["S", "1a", 0.8624, 0.88, 0.4077], ["S", "1a", 0.8675, 0.2478, 0.1984], ["S", "1a", 0.8677, 0.6714, 0.9895], ["S", "1a", 0.8672, 0.4698, 0.5974], ["S", "1a", 0.8913, 0.0678, 0.8014]], "relaxed_in": "r²SCAN", "starting_structure": "a calculated one from the Materials Project", "slab": {"atoms": 60, "thickness_A": 18.9, "surface_cell": {"a": 6.32, "b": 10.17, "gamma": 90.0}}}, "ground_state": {"method": "r²SCAN", "program": "dft", "energy_above_hull_meV_per_atom": 11, "magnetic_order": "none"}, "notes_on_the_results": {"notes": ["As cut, the slab has an electric field inside, from a polar cut or from charge that passes between its sides, and it wasn't relaxed. Another termination of this face needn't have one. Such a field tilts a slab's levels, and makes its energy depend on its thickness. So its figures are unreliable, and none is given as a value."], "on_the_method": {"known_error": "None applies, since it gives no value."}}, "run_times": {"this_property": ["The learned potential PET-OMat, first guess at the structure, which DFT may not use (20 atoms): 6 s on 4 vCPUs (AMD EPYC).", "The learned potential PET-OMat, screening and relaxations of candidate slabs, 6 runs (at most 128 atoms): from 62 s (1 face) to 9.1 min (19 faces) on 16 vCPUs (AMD EPYC), summing to 19 min.", "r²SCAN single point, 32 runs: from 17 s (20 atoms, 48 k-points) to 15 min (100 atoms, 36 k-points, cell with vacuum) on 16 vCPUs (Intel Xeon), summing to 1.8 h.", "r²SCAN single point, 2 runs (20 atoms, 32 k-points): 30 to 31 s each on 4 vCPUs (Intel Xeon 6975P-C).", "r²SCAN single point (20 atoms, 120 k-points): 34 s on 16 vCPUs (Intel Xeon).", "r²SCAN relaxation in a fixed cell, 5 runs (cell with vacuum): from 47 s (80 atoms, 3 k-points, 4 steps) to 5.0 min (100 atoms, 18 k-points, 4 steps) on 16 vCPUs (Intel Xeon), summing to 13 min.", "HSE06 single point (20 atoms, 36 k-points): 39 s on 32 vCPUs (AMD EPYC).", "r²SCAN single point with band energies, 2 runs: 13 s (20 atoms, 36 k-points, bands at 1 k-point) and 5.5 min (120 atoms, 8 k-points, bands at 11 k-points, cell with vacuum) on 16 vCPUs (Intel Xeon).", "r²SCAN single point with band energies (20 atoms, 24 k-points, bands at 1 k-point): 32 s on 4 vCPUs (Intel Xeon).", "HSE06 single point, 2 runs (cell with vacuum): 3.2 min (80 atoms, 2 k-points) and 15 min (60 atoms, 8 k-points) on 16 vCPUs (Intel Xeon).", "Together these used 44 vCPU-hours.", "These runs were for 11 cuts of its faces together."]}}